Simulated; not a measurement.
{"formula": "SrPtSn", "space_group": "C2/m", "property": "Mössbauer parameters", "of": {"nucleus": "119Sn"}, "method": {"name": "r²SCAN", "program": "dft", "known_error": "In our tests its isomer shifts missed 27 measured ones by 0.12 mm/s on average, and its splittings were typically a quarter off, and too large for tin(II)."}, "notes": ["The parameters are for atoms at rest. Velocities are for the γ ray of 23.87 keV. The splitting has the sign of eQVzz, for the excited level's tabulated quadrupole moment Q of −132 mb (Stone, IAEA, INDC(NDS)-0833, 2021).", "The isomer shift is against CaSnO₃ or SnO₂, from the density at the nucleus by a straight line that is fitted to the measured shifts of 27 sites. How well it ranks similar crystals hasn't been tested.", "Spin–orbit coupling is left out, which can move the gradients at and beside Pt and Sn. In our tests it moved some heavy elements' by next to nothing, and Bi's in Bi₂Se₃ by over half.", "Where the asymmetry is near 1, the signs and Vzz's axis say little."], "structure": {"cell": {"a": 12.046, "b": 4.661, "c": 5.815, "beta": 100.73}, "sites": [["Sr", "4i", 0.1216, 0, 0.3215], ["Pt", "4i", 0.2024, 0, 0.8613], ["Sn", "4i", 0.4032, 0, 0.1775]], "relaxed_in": "r²SCAN", "starting_structure": "a calculated one from the Alexandria database"}, "values": {"sites": {"Sn": {"isomer_shift_mm_per_s": 1.93, "quadrupole_splitting_mm_per_s": -1.49, "Vzz_1e21_V_per_m2": 15.9, "asymmetry": 0.91, "Vzz_axis": "at 82° to its shortest bond (to Pt)"}}}, "ground_state": {"method": "r²SCAN", "program": "dft", "energy_above_hull_meV_per_atom": 40, "magnetic_order": "none"}, "notes_on_the_results": {"notes": ["By Löwdin's projections, Sn's valence shell holds 1.40 s and 2.85 p electrons, of which the p orbital along the axis of Vzz holds 0.88 electrons, and the two across it 0.98 each on average. These counts move charge from anions to cations, so they compare only between sites with like neighbours, and to about 0.03 electron. In our tests an imbalance of under 0.2 electron followed the gradient poorly. In a few test crystals an s electron was worth about +3.6 mm/s of shift, and a p electron −0.4.", "The remaining notes are on the crystal's structure and ground state.", "The crystal lies 40 meV per atom above another structure of this formula, a measured one (COD 1535520) in space group Pnma."]}, "run_times": {"this_property": ["r²SCAN single point with electric field gradients, 2 runs (6 atoms): 19 s (1,440 k-points) and 24 s (2,592 k-points) on 16 vCPUs (Intel Xeon).", "r²SCAN single point (6 atoms, 576 k-points): 35 s on 4 vCPUs (Intel Xeon).", "Together these used 14 vCPU-minutes."]}}